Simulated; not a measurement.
{"fragment": "MoCl2", "formula": "MoCl2", "covered_by": "Si*, 24 in the cell, or 17.7 a nm²", "face": "Mo₃Si(110)", "about": "Part of a network of reactions for the thermal atomic layer deposition of Mo3Si on itself. The slab was cut from the crystal at rev-vdW-DF2's lattice (a = 4.891 Å), and is 6.7 Å thick, with its lowest 44% of atoms held and Si outermost. In rev-vdW-DF2 it had the lowest surface energy of 15 endings of 5 low-index faces that aren't polar, each in its smallest cell, at chemical potentials midway between those of the film's equilibria with its two neighbouring solids. In rev-vdW-DF2's tests of this slab with Cl, CO and an adatom, a finer k-mesh than the energies' moved an energy of adsorption by up to 0.008 eV (0.5%), a wider cell (where the site was the same) by 0.005 eV (0.3%), and more held layers by 0.05 eV (3.1%), where the percentages are of those energies' mean size.", "method": "Plane-wave PAW DFT in our DFT code. rev-vdW-DF2 made the structures and vibrations, from starts that learned potentials proposed, and r²SCAN+rVV10, optB88-vdW and RPBE are single points on those structures. optB88-vdW is close kin to rev-vdW-DF2, so their agreement shows little. RPBE has no dispersion, so it binds large fragments too weakly, to the slab and to each other. A star marks what is adsorbed. Energies are electronic, with no zero-point energy unless they say so. PET-MAD ran with D3 dispersion. The slab is Mo48Si24, with its lowest 32 atoms held, in a cell of 1.35 nm² by 25 Å, with a dipole correction. Its k-mesh is 2×2 shifted for structures and 3×3 shifted for energies, which are extrapolated from a Gaussian smearing of 0.2 eV. Each energy had a search for lower electronic states. rev-vdW-DF2's also tested for a magnet, and the other methods have spin only where it found one. In a bond or a structure the slab's atoms are marked (s) and the layer's (l), and z is from the slab's highest atom under the layer alone. Atoms count as bonded within 1.22 times the sum of their covalent radii plus 0.1 Å, and hollows of different stacking aren't told apart. Wavenumbers are with the slab held still, so by the reduced mass the stretch of a bond to one of its atoms is too low, by up to about half where that atom is much the lighter. The layer is held still too, so the stretch of a heavy atom's bond to one of its light atoms can be several times too low. The layer serves as the surface. Its atoms stay near their places in the lowest arrangement found in which all touch the slab, and none of the slab's moves by over about 1.8 Å. Each energy is taken against that layer alone. Whatever the equation names is added to the whole layer. Whether such a layer would form, or last at a process's temperature, isn't tested here.", "the_layer_alone_in_rev-vdW-DF2": {"copies_by_their_bonds": {"Si to 1 Si": 7, "Si to 3 Mo and 2 Si": 5, "Si to 2 Mo and 2 Si": 4, "Si to 1 Mo": 3, "Si to 2 Mo and 1 Si": 2, "Si to 3 Mo and 1 Si": 2, "Si to 3 Mo and 3 Si": 1}, "contacts_of_bonding_length_between_copies": {"Si–Si": 40}}, "known_errors": ["Against 9 binding energies of H, O and small molecules on Ru, Rh and Ir, derived from measurements, the mean absolute error was 0.33 eV (29% of the mean size) in rev-vdW-DF2, 0.49 (43%) in r²SCAN+rVV10, 0.33 (29%) in optB88-vdW and 0.29 (25%) in RPBE. In rev-vdW-DF2, all of them were too strong. RPBE's error is mostly that of NH₃ and two alkanes, which it binds too weakly or not at all. In rev-vdW-DF2, 7 differences between them of over 0.2 eV (0.61 on average) were 25% off, and 100% had the right sign. So rev-vdW-DF2 missed our pass mark (0.2 eV and 25%, with differences under 50% off and 85% right in sign). Trends between faces are barely tested. No measured case had a halogen, a precursor or a large ligand, or was on Mo or a compound.", "In all 26 whole reactions that were checked against tabulated enthalpies (of metal halides, carbonyls and RuO₄), all four methods put the way from the gaseous precursor to the film too far uphill, by a mean 1.6 to 1.9 eV a molecule (47% to 57% of the mean size). Their spread doesn't show this error, and how it's shared among the steps is unknown.", "That check is of clean faces. Among spectators only two values were checked, water's binding among O on Ru and CO's barrier to burning among O on Rh (with 0.44 of a layer, against the measured 0.5), and the mean absolute error was 0.18 eV (20% of the mean size) in rev-vdW-DF2, 0.33 (37%) in r²SCAN+rVV10, 0.18 (21%) in optB88-vdW and 0.27 (30%) in RPBE. These are too few for a pass.", "A lower arrangement may exist. A fragment that is no step's reactant has seldom had such a start.", "Of 161 random states and tops on covered faces, a search twice as long from another seed found one lower by over 0.1 eV for 29 (18%), by 1.12 eV at most, and only a higher one for 25. It found one for 1 of the 2 that had none.", "In 14 random cases with no spin in the narrower cells, VASP's r²SCAN+rVV10 gave the saddles' heights over their two ends within 0.008 eV of this program's on average (1.0% of their mean size), and 0.04 eV at worst."], "search": "The learned potential PET-MAD relaxed 112 starts, and then 64 changes to the lowest. Another learned potential relaxed the lowest again, with more starts. DFT relaxed 5 of the proposed structures.", "reaction": "Mo(solid) + 2 HCl(g) → MoCl2* + H2(g)", "its_energy_eV": {"covered": {"rev-vdW-DF2": -2.1, "r²SCAN+rVV10": -2.19, "optB88-vdW": -2.19, "RPBE": -1.33, "range": "0.86 eV, 44% of their mean size (0.09 eV without RPBE)", "signs": "agree"}, "clean": {"rev-vdW-DF2": -2.06, "r²SCAN+rVV10": -2.13, "optB88-vdW": -2.18, "RPBE": -1.27}}, "rise_from_the_clean_face_eV": {"rev-vdW-DF2": -0.03, "r²SCAN+rVV10": -0.07, "optB88-vdW": -0.01, "RPBE": -0.05, "range": "0.06 eV, of values near zero (0.06 eV without RPBE)", "signs": "too near zero to tell"}, "in_rev-vdW-DF2": {"bonded": "Mo to 1 Mo and 6 Si; Cl to 1 Si", "bonded_on_the_clean_face": "Mo to 4 Mo and 2 Si; Cl to 1 Mo (×2)", "bonds_to_the_slab_Å": {"Mo1–Si(l)": [2.42, 2.44, 2.52, 2.66, 2.86], "Mo1–Si(s)": [2.58], "Mo1–Mo(s)": [3.33], "Cl2–Si(l)": [2.23]}, "own_bonds_Å": {"Mo1–Cl2": 2.69, "Mo1–Cl3": 2.39}, "bader_charge_e": -0.68, "bader_charges_e": {"Mo1": 0.54, "Cl2": -0.65, "Cl3": -0.57}, "work_function_eV": {"the_layer_alone": 4.65, "with_it": 5.02}, "structure_Å": "Mo1 0.00 0.00 2.30; Cl2 0.67 -1.39 4.50; Cl3 -1.06 1.46 3.86; Mo(s) 0.56 -1.53 -0.61; Si(s) -1.00 0.38 -0.05; Si(l) 1.59 -1.95 2.55; Si(l) 0.13 2.26 0.90; Si(l) -2.76 -0.22 1.56; Si(l) -1.15 -2.03 1.56; Si(l) 1.91 0.08 0.81"}, "doubts": ["Some of these results are doubtful; see the notes after them."], "notes_on_the_results": {"doubts": ["MoCl2* moves an atom of the slab or the layer by 1.04 Å, so it doesn't simply lie on the face as that was cut.", "In rev-vdW-DF2 1 of 5 starts of MoCl2* didn't stay as they were. The lowest of those became MoCl* + Cl*, 0.02 eV above the given state, which may be short-lived."]}, "run_times": ["a search for a fragment's layers with the learned potential PET-MAD (104 atoms): 2,033 s on 16 vCPUs (AMD EPYC).", "anneals by molecular dynamics, and relaxations with a learned potential, and not DFT (96 atoms): 96 s on one shared H100.", "relaxations with a learned potential, and not DFT, 2 runs (96 to 99 atoms): 3 to 25 s each on one shared H100.", "rev-vdW-DF2 relaxation of a slab in our DFT code, 10 runs (96 to 99 atoms): 95 to 440 s each on 16 vCPUs (AMD EPYC, Intel Xeon).", "rev-vdW-DF2 single point on a slab in our DFT code, with a search for lower electronic states, 5 runs (96 to 99 atoms): 51 to 782 s each on 16 vCPUs (AMD EPYC, Intel Xeon).", "a search for a fragment's poses with the learned potential PET-MAD (99 atoms): 922 s on 16 vCPUs (AMD EPYC).", "r²SCAN+rVV10 single point on a slab in our DFT code, with a search for lower electronic states, 2 runs (96 to 99 atoms): 280 to 478 s each on 16 vCPUs (AMD EPYC, Intel Xeon).", "optB88-vdW single point on a slab in our DFT code, with a search for lower electronic states, 2 runs (96 to 99 atoms): 88 to 95 s each on 16 vCPUs (AMD EPYC, Intel Xeon).", "RPBE single point on a slab in our DFT code, with a search for lower electronic states, 2 runs (96 to 99 atoms): 60 to 63 s each on 16 vCPUs (Intel Xeon).", "rev-vdW-DF2 force constants of an adsorbate by finite differences in our DFT code (99 atoms): 331 s on 16 vCPUs (AMD EPYC)."]}